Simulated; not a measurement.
{"material": "amorphous Mg₀.₇Er₀.₃O₁.₁₅ on GaN", "family": "amorphous insulators on GaN and silicon carbide", "design": {"channel": "GaN", "host": "Mg", "guest": "Er", "share": 0.3, "nitrogen": 0}, "what": "one cell of amorphous Mg₀.₇Er₀.₃O₁.₁₅", "formula": "Er16Mg38O62", "method": "Quenched from the melt with the learned potential PET-MAD, which also gave the vibrations, and relaxed with its cell in r²SCAN (our DFT code). The gap with vibrations is from one snapshot, so its difference from the gap at rest is noisy. A gap is at Γ. It passes over one filled level for every 20 anions, and up to as many empty ones that are spread over fewer than ten atoms. The optical permittivity is from r²SCAN in VASP.", "check_against_measurements": {"summary": "Barriers for holes were compared with 18 photoemission values from three groups, mostly of simple oxides on GaN. A change of insulator within one group's values was 0.63 eV off, against 1.03 eV for predicting no change, but among the metal oxides alone it was hardly better than predicting no change. Barriers for electrons failed the same check (1.6 eV off, no better than no change), and oxynitrides, the interface's own dipole and the other properties are unchecked.", "properties": {"barrier for holes": {"bar": "missed, with an error in a change of 0.63 eV, where 0.5 was allowed and predicting no change gives 1.03", "least_change_taken_as_resolved": "0.65 eV"}}, "failed": {"barrier for electrons": "an error in a change of 1.63 eV, against a bar of 0.50 and 1.60 for predicting no change"}}, "known_limit": "Against 12 measured cases on GaN and SiC, ten of this method's conduction edges were within about 0.8 eV, as often high as low. MgO's was about 3 eV too low, and that of an oxide of Al and Ti 1.5 eV too high. So a change in the barrier for electrons between insulators was no better than predicting none. Where our DFT code holds a lanthanide's 4f shell in the core, it uses pslibrary's PAW files with an added f projector. That projector was set by agreement with VASP, so a repeat in VASP isn't wholly independent.", "caveats": ["The learned potential treated Er as Y. DFT has Er with its 4f shell in the core, so the edges leave out any 4f levels.", "By our own rule, a cell is partly crystallised if its cations' strongest Bragg peak is over half a perfect crystal's. Glassy ones have 0.15 to 0.4 of it, and some lie between.", "The hybrid's gaps of these glasses can miss those of real films by about 2 eV either way. Silica's is 9.9 eV against a measured 8.9 (Afanas'ev and Stesmans, 2000), and MgO's barriers on GaN are 2.3 eV for holes and 0.1 for electrons, against a measured 1.2 and 2.8 (Supardan and colleagues, 2019)."], "quench_ps": 14.4, "partly_crystallised": false, "density_g_cm3": 5.3, "optical_permittivity_zz": 3.241, "gap_ev": {"r2scan": 3.851, "hse06": 4.811, "dielectric_dependent_pbe0": 6.088, "dielectric_dependent_pbe0_with_vibrations": 5.736}, "cations": {"Er": {"anions_around": 6.375, "median_bond_angstrom": 2.248}, "Mg": {"anions_around": 4.605, "median_bond_angstrom": 2.02}}, "largest_force_left_ev_angstrom": 0.019, "structure_from_learned_potential": {"lattice_angstrom": [[11.365, 0.0, 0.0], [0.0, 11.365, 0.0], [0.0, 0.0, 11.365]], "sites_fractional": [["O", 0.7858, 0.2901, 0.7685], ["Er", 0.3339, 0.6813, 0.8981], ["O", 0.2191, 0.3164, 0.993], ["O", 0.9144, 0.2163, 0.5294], ["Mg", 0.9833, 0.5187, 0.9061], ["O", 0.5706, 0.3796, 0.9001], ["Mg", 0.9601, 0.0703, 0.3743], ["Mg", 0.0455, 0.6165, 0.1753], ["Mg", 0.4674, 0.9679, 0.309], ["Mg", 0.9754, 0.5638, 0.5003], ["O", 0.6375, 0.6716, 0.9591], ["Mg", 0.3404, 0.423, 0.2332], ["O", 0.0169, 0.0408, 0.2068], ["Mg", 0.2153, 0.9722, 0.4197], ["O", 0.5526, 0.6675, 0.1996], ["Mg", 0.0188, 0.8466, 0.5991], ["Er", 0.3544, 0.4573, 0.5449], ["Mg", 0.725, 0.4349, 0.8301], ["O", 0.0314, 0.4758, 0.0729], ["Mg", 0.8361, 0.677, 0.7015], ["O", 0.3824, 0.5488, 0.0322], ["O", 0.3539, 0.2657, 0.4968], ["Mg", 0.7692, 0.8353, 0.5169], ["Mg", 0.0312, 0.1079, 0.6114], ["O", 0.815, 0.4789, 0.9626], ["Mg", 0.7834, 0.1026, 0.5185], ["O", 0.7051, 0.2082, 0.1232], ["O", 0.5307, 0.3951, 0.6232], ["Mg", 0.6557, 0.0344, 0.0337], ["O", 0.9429, 0.217, 0.038], ["Mg", 0.2863, 0.1424, 0.6132], ["Mg", 0.8563, 0.1235, 0.1627], ["O", 0.8577, 0.4472, 0.5292], ["O", 0.3473, 0.6753, 0.5267], ["O", 0.884, 0.6898, 0.1207], ["O", 0.293, 0.1447, 0.7974], ["O", 0.7154, 0.806, 0.6914], ["Er", 0.4285, 0.9725, 0.8904], ["Mg", 0.3742, 0.6664, 0.1655], ["O", 0.7118, 0.5589, 0.7167], ["Mg", 0.3331, 0.1956, 0.9625], ["Mg", 0.1491, 0.5511, 0.7027], ["Mg", 0.8359, 0.3215, 0.4112], ["O", 0.7347, 0.0795, 0.8697], ["Er", 0.6131, 0.1918, 0.7738], ["Er", 0.2384, 0.9032, 0.1462], ["Mg", 0.7161, 0.9434, 0.2738], ["O", 0.6531, 0.591, 0.4267], ["O", 0.4154, 0.5114, 0.3638], ["Mg", 0.6436, 0.1964, 0.2869], ["O", 0.6621, 0.3295, 0.4015], ["Er", 0.7846, 0.6394, 0.2856], ["O", 0.9599, 0.2931, 0.2867], ["O", 0.9779, 0.6113, 0.3368], ["Mg", 0.6841, 0.4826, 0.5619], ["Er", 0.1159, 0.2013, 0.1338], ["O", 0.8229, 0.825, 0.3344], ["O", 0.3763, 0.8046, 0.047], ["O", 0.1332, 0.8232, 0.4624], ["O", 0.9154, 0.6772, 0.8528], ["Er", 0.5763, 0.5227, 0.0587], ["Er", 0.87, 0.3812, 0.1183], ["O", 0.2251, 0.5638, 0.2033], ["Er", 0.1596, 0.3058, 0.7947], ["Mg", 0.9859, 0.7859, 0.3731], ["O", 0.4978, 0.3668, 0.1749], ["O", 0.3467, 0.9894, 0.5382], ["O", 0.2324, 0.2899, 0.2713], ["O", 0.1577, 0.5986, 0.9028], ["Mg", 0.0705, 0.7426, 0.857], ["O", 0.9075, 0.7193, 0.5489], ["Mg", 0.5672, 0.2715, 0.0484], ["O", 0.899, 0.9707, 0.5316], ["Mg", 0.2049, 0.4865, 0.0352], ["Er", 0.1109, 0.2998, 0.4324], ["O", 0.2363, 0.0661, 0.0281], ["Mg", 0.9091, 0.3406, 0.6581], ["Mg", 0.8735, 0.1807, 0.8793], ["O", 0.0743, 0.8746, 0.9672], ["O", 0.1149, 0.1066, 0.4388], ["Mg", 0.5616, 0.8026, 0.0762], ["O", 0.5906, 0.8831, 0.4403], ["Er", 0.5, 0.7063, 0.4034], ["Er", 0.1435, 0.0128, 0.8504], ["O", 0.7859, 0.0982, 0.3372], ["Er", 0.2726, 0.827, 0.6305], ["O", 0.0202, 0.1528, 0.7958], ["Er", 0.9506, 0.8725, 0.113], ["O", 0.2896, 0.8598, 0.8191], ["O", 0.1449, 0.2489, 0.6159], ["O", 0.3488, 0.7815, 0.2963], ["O", 0.302, 0.0219, 0.2794], ["Mg", 0.5839, 0.4564, 0.3136], ["O", 0.7207, 0.4806, 0.1977], ["O", 0.0956, 0.7871, 0.2228], ["Mg", 0.5377, 0.256, 0.5005], ["O", 0.1486, 0.5031, 0.5081], ["O", 0.1244, 0.968, 0.6647], ["O", 0.4574, 0.6323, 0.7708], ["O", 0.5271, 0.0048, 0.733], ["Mg", 0.4649, 0.4595, 0.7777], ["O", 0.118, 0.7207, 0.6913], ["O", 0.4975, 0.1435, 0.9628], ["Er", 0.2138, 0.66, 0.3781], ["O", 0.0213, 0.4389, 0.7555], ["O", 0.5098, 0.1279, 0.3685], ["Mg", 0.3468, 0.1784, 0.3434], ["O", 0.5914, 0.8975, 0.9369], ["Mg", 0.5239, 0.0032, 0.5565], ["O", 0.634, 0.1404, 0.5867], ["Mg", 0.6144, 0.6884, 0.7828], ["O", 0.2913, 0.4466, 0.7329], ["Mg", 0.6784, 0.9349, 0.7949], ["Mg", 0.8038, 0.6525, 0.9771], ["O", 0.5724, 0.9462, 0.1784], ["O", 0.7954, 0.9719, 0.1123]]}, "structure_after_r2scan": {"lattice_angstrom": [[11.168, -0.034, 0.03], [-0.034, 11.386, -0.078], [0.03, -0.078, 11.314]], "sites_fractional": [["O", 0.7863, 0.2875, 0.7646], ["Er", 0.3375, 0.686, 0.9007], ["O", 0.2189, 0.3186, 0.9902], ["O", 0.9138, 0.2112, 0.5201], ["Mg", 0.9848, 0.52, 0.9095], ["O", 0.5702, 0.3801, 0.9009], ["Mg", 0.9678, 0.1045, 0.36], ["Mg", 0.0483, 0.6196, 0.1762], ["Mg", 0.4613, 0.9587, 0.311], ["Mg", 0.9766, 0.5626, 0.4977], ["O", 0.6343, 0.6713, 0.9606], ["Mg", 0.3399, 0.424, 0.2375], ["O", 0.0215, 0.0453, 0.198], ["Mg", 0.2126, 0.9641, 0.4134], ["O", 0.5604, 0.6689, 0.2031], ["Mg", 0.0169, 0.8448, 0.6035], ["Er", 0.3559, 0.4626, 0.5476], ["Mg", 0.7278, 0.4321, 0.8298], ["O", 0.0344, 0.4771, 0.0751], ["Mg", 0.8362, 0.6733, 0.701], ["O", 0.3879, 0.5549, 0.0305], ["O", 0.3389, 0.2722, 0.4919], ["Mg", 0.768, 0.8343, 0.5217], ["Mg", 0.0209, 0.1003, 0.6109], ["O", 0.8134, 0.4783, 0.9669], ["Mg", 0.7805, 0.098, 0.5158], ["O", 0.7021, 0.2052, 0.1233], ["O", 0.5271, 0.3953, 0.6207], ["Mg", 0.6533, 0.0352, 0.0336], ["O", 0.9424, 0.2233, 0.0366], ["Mg", 0.2693, 0.1349, 0.6058], ["Mg", 0.8558, 0.1221, 0.1541], ["O", 0.8617, 0.443, 0.5309], ["O", 0.3506, 0.6753, 0.5302], ["O", 0.8839, 0.6919, 0.1205], ["O", 0.2899, 0.1451, 0.7923], ["O", 0.714, 0.8007, 0.6946], ["Er", 0.428, 0.9752, 0.8887], ["Mg", 0.3768, 0.6717, 0.1678], ["O", 0.7105, 0.5552, 0.7185], ["Mg", 0.3339, 0.199, 0.9557], ["Mg", 0.15, 0.5511, 0.7102], ["Mg", 0.8358, 0.3211, 0.4099], ["O", 0.7344, 0.0799, 0.8687], ["Er", 0.6141, 0.1888, 0.7741], ["Er", 0.2309, 0.9103, 0.1353], ["Mg", 0.7174, 0.943, 0.2741], ["O", 0.6575, 0.5902, 0.4285], ["O", 0.4164, 0.5142, 0.3675], ["Mg", 0.6403, 0.1911, 0.2876], ["O", 0.6598, 0.3272, 0.401], ["Er", 0.7822, 0.6427, 0.2837], ["O", 0.9653, 0.2845, 0.2867], ["O", 0.9755, 0.6098, 0.3347], ["Mg", 0.6848, 0.4793, 0.5619], ["Er", 0.1174, 0.2062, 0.1288], ["O", 0.8251, 0.8258, 0.3339], ["O", 0.3737, 0.8073, 0.0511], ["O", 0.1346, 0.8175, 0.4661], ["O", 0.9168, 0.6761, 0.8528], ["Er", 0.5792, 0.5232, 0.0612], ["Er", 0.8743, 0.3837, 0.1199], ["O", 0.2284, 0.5671, 0.2057], ["Er", 0.1586, 0.3041, 0.7942], ["Mg", 0.9872, 0.7831, 0.3743], ["O", 0.4971, 0.372, 0.1732], ["O", 0.3443, 0.9854, 0.5337], ["O", 0.2325, 0.2885, 0.2669], ["O", 0.1616, 0.6028, 0.9052], ["Mg", 0.0728, 0.7455, 0.8595], ["O", 0.9073, 0.717, 0.5478], ["Mg", 0.5671, 0.2738, 0.0478], ["O", 0.8901, 0.9685, 0.5556], ["Mg", 0.2108, 0.4889, 0.0347], ["Er", 0.122, 0.3034, 0.4364], ["O", 0.2375, 0.0697, 0.0225], ["Mg", 0.9165, 0.3348, 0.6551], ["Mg", 0.8732, 0.1829, 0.8786], ["O", 0.0758, 0.8787, 0.9714], ["O", 0.124, 0.1074, 0.4386], ["Mg", 0.5637, 0.8043, 0.0766], ["O", 0.5939, 0.8803, 0.4445], ["Er", 0.5044, 0.7048, 0.408], ["Er", 0.1436, 0.0146, 0.8492], ["O", 0.7865, 0.0971, 0.335], ["Er", 0.2728, 0.8273, 0.6312], ["O", 0.0209, 0.1495, 0.7982], ["Er", 0.9506, 0.872, 0.1171], ["O", 0.2889, 0.8604, 0.8202], ["O", 0.1311, 0.2501, 0.6177], ["O", 0.3565, 0.781, 0.3058], ["O", 0.2982, 0.0175, 0.2727], ["Mg", 0.586, 0.4556, 0.3147], ["O", 0.7246, 0.4796, 0.1998], ["O", 0.0974, 0.7918, 0.2241], ["Mg", 0.5315, 0.2558, 0.5008], ["O", 0.1523, 0.5011, 0.5042], ["O", 0.1278, 0.969, 0.6637], ["O", 0.453, 0.6305, 0.7682], ["O", 0.526, 0.0041, 0.7326], ["Mg", 0.4642, 0.4585, 0.7793], ["O", 0.1194, 0.7206, 0.6927], ["O", 0.4984, 0.145, 0.9589], ["Er", 0.2205, 0.6603, 0.3816], ["O", 0.0219, 0.4368, 0.7608], ["O", 0.5043, 0.1243, 0.3722], ["Mg", 0.3396, 0.1725, 0.3419], ["O", 0.5877, 0.8974, 0.9356], ["Mg", 0.5215, 0.0042, 0.5555], ["O", 0.6307, 0.1431, 0.5875], ["Mg", 0.6127, 0.686, 0.7842], ["O", 0.2893, 0.4415, 0.7327], ["Mg", 0.679, 0.9339, 0.7937], ["Mg", 0.8031, 0.6531, 0.9769], ["O", 0.5713, 0.9478, 0.1802], ["O", 0.7952, 0.9687, 0.108]]}, "run_times": ["r²SCAN and HSE06 on the channel's crystal in our DFT code (4 atoms): 11 s on 16 vCPUs (Intel Xeon).", "melt, quench and vibrations of the glass with PET-MAD, 6 runs (116 atoms): 2,116 to 2,532 s each on 4 vCPUs (AMD EPYC).", "r²SCAN relaxation of the glass in our DFT code, 6 runs (116 atoms): 96 to 705 s each on 16 vCPUs (AMD EPYC).", "levels of the glass in our DFT code, once with HSE06 and twice with dielectric-dependent PBE0, 6 runs (116 atoms): 273 to 494 s each on 16 vCPUs (AMD EPYC).", "melt and quench of the insulator on the channel with PET-MAD, 10 runs (306 atoms): 1,320 to 2,183 s each on 16 vCPUs (AMD EPYC).", "r²SCAN relaxation of the stack in our DFT code, 10 runs (396 atoms): 526 to 1,366 s each on 16 vCPUs (AMD EPYC, Intel Xeon)."]}